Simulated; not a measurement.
{"material": "monolayer α-In₂Se₃ (tetrahedral In down) on Bi(0001)", "family": "contacts to monolayer semiconductors", "design": {"channel": "tetra-down-In2Se3", "contact": "Bi", "face": null}, "system": "monolayer α-In₂Se₃ (tetrahedral In down) on Bi(0001)", "channel": "α-In₂Se₃ (tetrahedral In down)", "contact": "Bi", "contact_structure": "arsenic type", "contact_face": "(0001)", "method": "One unstrained sheet on a slab of the contact, relaxed in r²SCAN+rVV10 by our DFT code, with 0.1 eV of Gaussian smearing, from a structure that the learned potential PET-MAD had chosen and relaxed. The free sheet's HSE06 band edges, with spin–orbit shifts from r²SCAN in VASP, are placed by the electrostatic potential at the sheet's innermost atoms. The values are the cells' weighted mean.", "check_against_measurements": {"summary": "Against published spectra of 18 monolayers on clean conductors (such as those of Bruix et al.), hole barriers were 0.20 eV off (root mean square, and 0.64 at worst), and the change from one channel to another 0.13 eV off, while three monolayer transistors' electron barriers (Xing et al. and Liu et al.) were 0.16 to 0.63 eV under the calculated ones. The change from one contact to another is much less sure: in those spectra it was 0.23 eV off, no better than predicting no change (0.20), and in devices, mostly of thicker flakes that were calculated as one sheet, it was 0.34 eV off against 0.42, a gain that rests on one laboratory's series, with only 5 of 14 large calculated changes measured at half their size or more. One more measured contact gave no result, as its relaxation didn't settle. A later comparison, with one spectrum each of MoSSe, WSSe, PtTe₂, phosphorene, arsenene and PbI₂ (such as that of Sakano et al.), was worse: their hole barriers were 0.38 eV off (0.73 for phosphorene), and a change of channel 0.41 eV, against 0.73 for predicting none. Beyond those, only the dichalcogenides of Mo and W, PtSe₂, InSe and GaSe were compared. The other properties, the metallic compounds and most of the other contacts weren't.", "properties": {"electron barrier": {"bar": "missed, with an error of 0.23 eV in a change of contact in spectra, against 0.20 for predicting no change, though it met the bar in devices and, over all the spectra, for a change of channel", "least_change_taken_as_resolved": "0.45 eV"}, "hole barrier": {"bar": "missed, with an error of 0.23 eV in a change of contact in spectra, against 0.20 for predicting no change, though it met the bar in devices and, over all the spectra, for a change of channel", "least_change_taken_as_resolved": "0.45 eV"}}, "failed": {"a barrier's change between two contacts, against spectra": "an error in a change of 0.23 eV, against a bar of 0.40 and 0.20 for predicting no change, though it beat that against devices"}}, "limits": "This is an ideal, clean and static contact to an undoped sheet, unlike a metal that is evaporated straight onto one. The free sheet's edges are moved rigidly, which leaves out the contact's screening of the gap and the mixing of their states. Barriers read from transistors can be far lower. Only pure Fe, Co and Ni have spin, and no charge density wave is looked for, though a contact's free top layer can relax into one. The sheet can shift one thin slab's work function by up to about 0.3 eV.", "notes": ["its edges are moved with the potential at its middle, so once carriers enter a band that lies on one side, the barriers can be off by about 0.3 eV"], "definitions": "The electron barrier is the sheet's conduction edge less the Fermi level, and the hole barrier the Fermi level less its valence edge. The spacing is between the two facing planes of atoms. The work of separation parts the two without letting either relax.", "free_sheet": {"structure": "α", "lattice_A": [4.028, 4.028], "ionisation_energy_eV": 5.498, "electron_affinity_eV": 3.96}, "values": {"electron_barrier_eV": 0.361, "hole_barrier_eV": 1.177, "work_function_of_slab_underside_eV": 4.173, "vacuum_level_change_on_adding_sheet_eV": 1.517, "rigid_work_of_separation_J_per_m2": 0.247, "spacing_between_outer_planes_A": 3.374}, "cells": [{"contact_thickness": "6 planes", "contact_strains": [0.0105, 0.0105], "area_A2": 126.45, "weight": 0.5, "values": {"electron_barrier_eV": 0.369, "hole_barrier_eV": 1.169, "work_function_of_slab_underside_eV": 4.182, "vacuum_level_change_on_adding_sheet_eV": 1.516, "rigid_work_of_separation_J_per_m2": 0.247, "spacing_between_outer_planes_A": 3.361}, "largest_force_eV_per_A": 0.021, "structure_from_learned_potential": {"cell_A": [[12.083, 0.0, 0.0], [-6.042, 10.465, 0.0], [0.0, 0.0, 33.9]], "symbols": ["Se", "In", "Se", "In", "Se", "Se", "In", "Se", "In", "Se", "Se", "In", "Se", "In", "Se", "Se", "In", "Se", "In", "Se", "Se", "In", "Se", "In", "Se", "Se", "In", "Se", "In", "Se", "Se", "In", "Se", "In", "Se", "Se", "In", "Se", "In", "Se", "Se", "In", "Se", "In", "Se", "Bi", "Bi", "Bi", "Bi", "Bi", "Bi", "Bi", "Bi", "Bi", "Bi", "Bi", "Bi", "Bi", "Bi", "Bi", "Bi", "Bi", "Bi", "Bi", "Bi", "Bi", "Bi", "Bi", "Bi", "Bi", "Bi", "Bi", "Bi", "Bi", "Bi", "Bi", "Bi", "Bi", "Bi", "Bi", "Bi", "Bi", "Bi", "Bi", "Bi", "Bi", "Bi"], "positions_A": [[10.161, 0.355, 20.115], [10.136, 2.657, 21.407], [10.169, 2.679, 23.908], [12.193, 1.501, 25.576], [10.181, 0.335, 26.875], [8.145, 3.876, 20.164], [8.161, 6.19, 21.422], [8.176, 6.175, 23.92], [10.181, 4.995, 25.631], [8.152, 3.827, 26.892], [6.171, 7.339, 20.125], [6.149, 9.667, 21.36], [6.157, 9.662, 23.868], [8.164, 8.484, 25.594], [6.142, 7.326, 26.879], [14.226, 0.332, 20.098], [14.207, 2.65, 21.362], [14.21, 2.675, 23.867], [16.224, 1.508, 25.556], [14.214, 0.349, 26.874], [12.157, 3.804, 20.165], [12.217, 6.13, 21.419], [12.201, 6.154, 23.918], [14.209, 4.998, 25.581], [12.206, 3.82, 26.892], [10.213, 7.311, 20.187], [10.199, 9.664, 21.378], [10.188, 9.653, 23.882], [12.202, 8.486, 25.589], [10.186, 7.334, 26.9], [18.244, 0.354, 20.095], [18.205, 2.676, 21.361], [18.234, 2.678, 23.866], [20.254, 1.506, 25.577], [18.238, 0.352, 26.872], [16.201, 3.832, 20.086], [16.231, 6.151, 21.356], [16.233, 6.162, 23.863], [18.233, 5.0, 25.578], [16.221, 3.829, 26.869], [14.204, 7.293, 20.122], [14.199, 9.634, 21.357], [14.207, 9.647, 23.865], [16.223, 8.485, 25.557], [14.221, 7.324, 26.878], [-0.02, -0.004, 16.805], [4.302, 1.491, 16.824], [0.871, 4.508, 16.771], [-2.627, 7.476, 16.76], [8.64, 2.962, 16.772], [5.162, 5.982, 16.809], [1.72, 8.979, 16.8], [2.59, 6.499, 15.214], [6.864, 7.975, 15.214], [9.492, 0.481, 15.206], [6.024, 3.48, 15.243], [-0.877, 9.481, 15.229], [1.722, 1.988, 15.237], [-1.734, 4.98, 15.204], [4.316, 8.471, 12.72], [-3.452, 9.966, 12.72], [-0.863, 2.492, 12.72], [7.768, 5.482, 12.72], [6.905, 0.997, 12.72], [3.452, 3.986, 12.72], [0.0, 6.976, 12.72], [0.863, 4.485, 11.147], [5.179, 5.98, 11.147], [1.726, 8.97, 11.147], [4.316, 1.495, 11.147], [-2.589, 7.475, 11.147], [0.0, 0.0, 11.147], [8.631, 2.99, 11.147], [2.589, 6.478, 8.585], [6.905, 7.973, 8.585], [9.494, 0.498, 8.585], [6.042, 3.488, 8.585], [-0.863, 9.468, 8.585], [1.726, 1.993, 8.585], [-1.726, 4.983, 8.585], [-0.863, 2.492, 7.0], [3.452, 3.986, 7.0], [0.0, 6.976, 7.0], [-3.452, 9.966, 7.0], [7.768, 5.482, 7.0], [4.316, 8.471, 7.0], [6.905, 0.997, 7.0]]}, "structure_after_dft": {"cell_A": [[12.083, 0.0, 0.0], [-6.042, 10.465, 0.0], [0.0, 0.0, 33.9]], "symbols": ["Se", "In", "Se", "In", "Se", "Se", "In", "Se", "In", "Se", "Se", "In", "Se", "In", "Se", "Se", "In", "Se", "In", "Se", "Se", "In", "Se", "In", "Se", "Se", "In", "Se", "In", "Se", "Se", "In", "Se", "In", "Se", "Se", "In", "Se", "In", "Se", "Se", "In", "Se", "In", "Se", "Bi", "Bi", "Bi", "Bi", "Bi", "Bi", "Bi", "Bi", "Bi", "Bi", "Bi", "Bi", "Bi", "Bi", "Bi", "Bi", "Bi", "Bi", "Bi", "Bi", "Bi", "Bi", "Bi", "Bi", "Bi", "Bi", "Bi", "Bi", "Bi", "Bi", "Bi", "Bi", "Bi", "Bi", "Bi", "Bi", "Bi", "Bi", "Bi", "Bi", "Bi", "Bi"], "positions_A": [[10.155, 0.355, 20.105], [10.139, 2.656, 21.404], [10.166, 2.678, 23.912], [12.191, 1.501, 25.56], [10.18, 0.337, 26.874], [8.147, 3.874, 20.166], [8.162, 6.191, 21.421], [8.176, 6.17, 23.927], [10.181, 4.998, 25.633], [8.147, 3.832, 26.897], [6.174, 7.343, 20.119], [6.147, 9.676, 21.351], [6.156, 9.657, 23.863], [8.168, 8.486, 25.58], [6.142, 7.336, 26.879], [14.219, 0.34, 20.086], [14.213, 2.66, 21.351], [14.205, 2.671, 23.863], [16.226, 1.51, 25.531], [14.216, 0.354, 26.866], [12.156, 3.808, 20.163], [12.22, 6.132, 21.418], [12.195, 6.146, 23.925], [14.207, 5.0, 25.57], [12.207, 3.817, 26.896], [10.212, 7.308, 20.187], [10.19, 9.666, 21.366], [10.186, 9.646, 23.876], [12.207, 8.488, 25.573], [10.191, 7.342, 26.903], [18.241, 0.346, 20.087], [18.21, 2.666, 21.353], [18.234, 2.676, 23.864], [20.255, 1.512, 25.565], [18.237, 0.356, 26.866], [16.21, 3.835, 20.078], [16.242, 6.152, 21.35], [16.229, 6.157, 23.863], [18.232, 5.009, 25.568], [16.221, 3.83, 26.864], [14.206, 7.288, 20.116], [14.198, 9.627, 21.349], [14.204, 9.643, 23.862], [16.223, 8.489, 25.538], [14.225, 7.328, 26.878], [-0.005, -0.005, 16.775], [4.313, 1.498, 16.817], [0.895, 4.53, 16.744], [-2.627, 7.484, 16.721], [8.664, 2.954, 16.738], [5.171, 5.984, 16.771], [1.739, 8.993, 16.768], [2.608, 6.516, 15.146], [6.869, 7.98, 15.143], [9.515, 0.479, 15.135], [6.038, 3.477, 15.197], [-0.863, 9.495, 15.184], [1.739, 1.996, 15.196], [-1.715, 4.985, 15.156], [4.316, 8.471, 12.708], [-3.452, 9.966, 12.708], [-0.863, 2.492, 12.708], [7.768, 5.482, 12.708], [6.905, 0.997, 12.708], [3.452, 3.986, 12.708], [0.0, 6.976, 12.708], [0.863, 4.485, 11.127], [5.179, 5.98, 11.127], [1.726, 8.97, 11.127], [4.316, 1.495, 11.127], [-2.589, 7.475, 11.127], [0.0, 0.0, 11.127], [8.631, 2.99, 11.127], [2.589, 6.478, 8.673], [6.905, 7.973, 8.673], [9.494, 0.498, 8.673], [6.042, 3.488, 8.673], [-0.863, 9.468, 8.673], [1.726, 1.993, 8.673], [-1.726, 4.983, 8.673], [-0.863, 2.492, 7.077], [3.452, 3.986, 7.077], [0.0, 6.976, 7.077], [-3.452, 9.966, 7.077], [7.768, 5.482, 7.077], [4.316, 8.471, 7.077], [6.905, 0.997, 7.077]]}}, {"contact_thickness": "8 planes", "contact_strains": [0.0105, 0.0105], "area_A2": 126.45, "weight": 0.5, "values": {"electron_barrier_eV": 0.354, "hole_barrier_eV": 1.184, "work_function_of_slab_underside_eV": 4.163, "vacuum_level_change_on_adding_sheet_eV": 1.518, "rigid_work_of_separation_J_per_m2": 0.248, "spacing_between_outer_planes_A": 3.388}, "largest_force_eV_per_A": 0.023, "structure_from_learned_potential": {"cell_A": [[12.083, 0.0, 0.0], [-6.042, 10.465, 0.0], [0.0, 0.0, 37.991]], "symbols": ["Se", "In", "Se", "In", "Se", "Se", "In", "Se", "In", "Se", "Se", "In", "Se", "In", "Se", "Se", "In", "Se", "In", "Se", "Se", "In", "Se", "In", "Se", "Se", "In", "Se", "In", "Se", "Se", "In", "Se", "In", "Se", "Se", "In", "Se", "In", "Se", "Se", "In", "Se", "In", "Se", "Bi", "Bi", "Bi", "Bi", "Bi", "Bi", "Bi", "Bi", "Bi", "Bi", "Bi", "Bi", "Bi", "Bi", "Bi", "Bi", "Bi", "Bi", "Bi", "Bi", "Bi", "Bi", "Bi", "Bi", "Bi", "Bi", "Bi", "Bi", "Bi", "Bi", "Bi", "Bi", "Bi", "Bi", "Bi", "Bi", "Bi", "Bi", "Bi", "Bi", "Bi", "Bi", "Bi", "Bi", "Bi", "Bi", "Bi", "Bi", "Bi", "Bi", "Bi", "Bi", "Bi", "Bi", "Bi", "Bi"], "positions_A": [[10.173, 0.353, 24.195], [10.145, 2.653, 25.491], [10.185, 2.679, 27.993], [12.208, 1.497, 29.655], [10.198, 0.33, 30.953], [8.158, 3.876, 24.248], [8.174, 6.189, 25.508], [8.194, 6.17, 28.008], [10.197, 4.992, 29.735], [8.164, 3.823, 30.979], [6.187, 7.336, 24.205], [6.161, 9.665, 25.438], [6.175, 9.657, 27.945], [8.181, 8.479, 29.68], [6.155, 7.325, 30.959], [14.239, 0.327, 24.176], [14.22, 2.645, 25.44], [14.223, 2.672, 27.945], [16.241, 1.505, 29.626], [14.232, 0.348, 30.95], [12.167, 3.8, 24.248], [12.231, 6.124, 25.504], [12.213, 6.149, 28.005], [14.222, 4.997, 29.661], [12.226, 3.813, 30.98], [10.228, 7.305, 24.272], [10.212, 9.66, 25.458], [10.203, 9.647, 27.961], [12.22, 8.484, 29.672], [10.205, 7.335, 30.991], [18.256, 0.35, 24.174], [18.217, 2.672, 25.438], [18.251, 2.676, 27.943], [20.273, 1.505, 29.656], [18.254, 0.352, 30.948], [16.214, 3.828, 24.164], [16.246, 6.148, 25.432], [16.247, 6.157, 27.94], [18.249, 5.0, 29.658], [16.237, 3.825, 30.943], [14.215, 7.287, 24.201], [14.211, 9.628, 25.435], [14.221, 9.644, 27.942], [16.239, 8.483, 29.626], [14.241, 7.323, 30.958], [-0.018, -0.003, 20.875], [4.303, 1.492, 20.895], [0.873, 4.508, 20.843], [-2.626, 7.477, 20.833], [8.641, 2.962, 20.844], [5.163, 5.983, 20.88], [1.722, 8.979, 20.871], [2.591, 6.499, 19.281], [6.865, 7.974, 19.281], [9.493, 0.482, 19.273], [6.026, 3.481, 19.31], [-0.876, 9.481, 19.297], [1.723, 1.989, 19.302], [-1.732, 4.981, 19.273], [4.316, 8.471, 16.798], [-3.452, 9.966, 16.798], [-0.863, 2.492, 16.798], [7.768, 5.482, 16.798], [6.905, 0.997, 16.798], [3.452, 3.986, 16.798], [0.0, 6.976, 16.798], [0.863, 4.485, 15.224], [5.179, 5.98, 15.224], [1.726, 8.97, 15.224], [4.316, 1.495, 15.224], [-2.589, 7.475, 15.224], [0.0, 0.0, 15.224], [8.631, 2.99, 15.224], [2.589, 6.478, 12.719], [6.905, 7.973, 12.719], [9.494, 0.498, 12.719], [6.042, 3.488, 12.719], [-0.863, 9.468, 12.719], [1.726, 1.993, 12.719], [-1.726, 4.983, 12.719], [-0.863, 2.492, 11.144], [3.452, 3.986, 11.144], [0.0, 6.976, 11.144], [-3.452, 9.966, 11.144], [7.768, 5.482, 11.144], [4.316, 8.471, 11.144], [6.905, 0.997, 11.144], [0.863, 4.485, 8.59], [5.179, 5.98, 8.59], [1.726, 8.97, 8.59], [4.316, 1.495, 8.59], [-2.589, 7.475, 8.59], [0.0, 0.0, 8.59], [8.631, 2.99, 8.59], [9.494, 0.498, 7.0], [1.726, 1.993, 7.0], [-1.726, 4.983, 7.0], [6.905, 7.973, 7.0], [6.042, 3.488, 7.0], [2.589, 6.478, 7.0], [-0.863, 9.468, 7.0]]}, "structure_after_dft": {"cell_A": [[12.083, 0.0, 0.0], [-6.042, 10.465, 0.0], [0.0, 0.0, 37.991]], "symbols": ["Se", "In", "Se", "In", "Se", "Se", "In", "Se", "In", "Se", "Se", "In", "Se", "In", "Se", "Se", "In", "Se", "In", "Se", "Se", "In", "Se", "In", "Se", "Se", "In", "Se", "In", "Se", "Se", "In", "Se", "In", "Se", "Se", "In", "Se", "In", "Se", "Se", "In", "Se", "In", "Se", "Bi", "Bi", "Bi", "Bi", "Bi", "Bi", "Bi", "Bi", "Bi", "Bi", "Bi", "Bi", "Bi", "Bi", "Bi", "Bi", "Bi", "Bi", "Bi", "Bi", "Bi", "Bi", "Bi", "Bi", "Bi", "Bi", "Bi", "Bi", "Bi", "Bi", "Bi", "Bi", "Bi", "Bi", "Bi", "Bi", "Bi", "Bi", "Bi", "Bi", "Bi", "Bi", "Bi", "Bi", "Bi", "Bi", "Bi", "Bi", "Bi", "Bi", "Bi", "Bi", "Bi", "Bi", "Bi", "Bi"], "positions_A": [[10.17, 0.351, 24.186], [10.156, 2.653, 25.482], [10.182, 2.674, 27.99], [12.207, 1.499, 29.642], [10.195, 0.335, 30.956], [8.162, 3.867, 24.243], [8.176, 6.184, 25.497], [8.19, 6.166, 28.004], [10.197, 4.996, 29.705], [8.166, 3.829, 30.976], [6.186, 7.338, 24.198], [6.16, 9.67, 25.432], [6.17, 9.653, 27.945], [8.184, 8.484, 29.658], [6.159, 7.332, 30.96], [14.23, 0.337, 24.168], [14.227, 2.657, 25.433], [14.221, 2.668, 27.945], [16.241, 1.507, 29.618], [14.231, 0.35, 30.949], [12.173, 3.807, 24.24], [12.232, 6.131, 25.495], [12.211, 6.145, 28.002], [14.223, 4.996, 29.651], [12.222, 3.816, 30.974], [10.223, 7.306, 24.263], [10.201, 9.662, 25.446], [10.201, 9.644, 27.957], [12.222, 8.485, 29.654], [10.206, 7.337, 30.981], [18.253, 0.342, 24.169], [18.225, 2.663, 25.435], [18.249, 2.673, 27.947], [20.27, 1.508, 29.647], [18.253, 0.352, 30.949], [16.225, 3.831, 24.16], [16.254, 6.149, 25.432], [16.244, 6.154, 27.945], [18.249, 5.005, 29.65], [16.237, 3.828, 30.947], [14.22, 7.286, 24.195], [14.211, 9.625, 25.431], [14.22, 9.64, 27.944], [16.239, 8.486, 29.623], [14.239, 7.324, 30.959], [-0.004, -0.006, 20.827], [4.314, 1.497, 20.868], [0.893, 4.528, 20.796], [-2.626, 7.483, 20.776], [8.663, 2.955, 20.791], [5.17, 5.985, 20.823], [1.739, 8.991, 20.821], [2.607, 6.514, 19.195], [6.87, 7.979, 19.193], [9.514, 0.479, 19.186], [6.038, 3.477, 19.246], [-0.863, 9.493, 19.233], [1.739, 1.995, 19.244], [-1.716, 4.984, 19.204], [4.316, 8.471, 16.761], [-3.452, 9.966, 16.761], [-0.863, 2.492, 16.761], [7.768, 5.482, 16.761], [6.905, 0.997, 16.761], [3.452, 3.986, 16.761], [0.0, 6.976, 16.761], [0.863, 4.485, 15.171], [5.179, 5.98, 15.171], [1.726, 8.97, 15.171], [4.316, 1.495, 15.171], [-2.589, 7.475, 15.171], [0.0, 0.0, 15.171], [8.631, 2.99, 15.171], [2.589, 6.478, 12.744], [6.905, 7.973, 12.744], [9.494, 0.498, 12.744], [6.042, 3.488, 12.744], [-0.863, 9.468, 12.744], [1.726, 1.993, 12.744], [-1.726, 4.983, 12.744], [-0.863, 2.492, 11.157], [3.452, 3.986, 11.157], [0.0, 6.976, 11.157], [-3.452, 9.966, 11.157], [7.768, 5.482, 11.157], [4.316, 8.471, 11.157], [6.905, 0.997, 11.157], [0.863, 4.485, 8.707], [5.179, 5.98, 8.707], [1.726, 8.97, 8.707], [4.316, 1.495, 8.707], [-2.589, 7.475, 8.707], [0.0, 0.0, 8.707], [8.631, 2.99, 8.707], [9.494, 0.498, 7.11], [1.726, 1.993, 7.11], [-1.726, 4.983, 7.11], [6.905, 7.973, 7.11], [6.042, 3.488, 7.11], [2.589, 6.478, 7.11], [-0.863, 9.468, 7.11]]}}], "notes_on_the_results": {"notes": ["the sheet is polar, so its ionisation energy and affinity are those of the side that faces the contact; on the free sheet's far side the vacuum level differs from that side's by +1.36 eV, in r²SCAN"]}, "run_times": ["starting structure from the learned potential PET-MAD, 2 runs (87 to 101 atoms): 30 to 36 s each on 16 vCPUs (AMD EPYC).", "r²SCAN+rVV10 relaxation in our DFT code (87 atoms): 821 s on 16 vCPUs (Intel Xeon).", "r²SCAN+rVV10 single point in our DFT code, 2 runs (87 to 101 atoms): 156 to 343 s each on 60 vCPUs (AMD EPYC, Intel Xeon).", "r²SCAN+rVV10 single points on the whole and its two parts in our DFT code (87 atoms): 385 s on 16 vCPUs (AMD EPYC).", "r²SCAN+rVV10 relaxation in our DFT code (101 atoms): 414 s on 60 vCPUs (Intel Xeon).", "r²SCAN+rVV10 single points on the whole and its two parts in our DFT code (101 atoms): 263 s on 60 vCPUs (AMD EPYC)."]}